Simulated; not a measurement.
{"formula": "Fe2Ni9Pd", "space_group": "P4/mmm", "property": "plasma frequency and Fermi velocity", "method": {"name": "r²SCAN", "program": "The DFT code and BoltzTraP2 26.3.1", "known_error": "In our tests on 28 metals, its plasma frequencies missed the measured ones by 13% in the median and were mostly too high, most of all in the magnets Fe and FeSn, at 1.7 and 2.6 times the measured."}, "notes": ["BoltzTraP2 interpolated the bands from 980 irreducible k-points. The sums over the Fermi surface are at 300 K, without spin–orbit coupling. The plasma frequency is Drude's, unscreened. All electrons are taken to have one mean free path λ, which isn't calculated. Correlations that make electrons heavier are left out.", "These are the figures of the magnetic order that is given, and can change much with that order.", "The remaining notes are on the crystal's structure and ground state.", "r²SCAN puts the magnetic metals Cr, Fe and Co too low in energy beside many of their compounds, so one that has been made can seem unstable, most of all where that element is among its competing phases.", "r²SCAN can give a metal moments that are too large, or that the real one lacks, and can choose the wrong order."], "values": {"plasma_frequency_eV": 5.82, "rms_fermi_velocity_1e5_m_per_s": 4.61, "resistivity_times_mean_free_path_1e-16_ohm_m2": 9.42, "lowest_plasma_frequency_eV": 5.69, "highest_plasma_frequency_eV": 5.88, "resistivity_times_mean_free_path_along_best_axis_1e-16_ohm_m2": 8.68, "resistivity_times_mean_free_path_along_worst_axis_1e-16_ohm_m2": 11.3, "spin_polarisation_of_current_percent": 69}, "structure": {"cell": {"a": 3.551, "c": 10.592}, "sites": [["Fe", "2g", 0, 0, 0.335], ["Ni", "1c", 0.5, 0.5, 0], ["Ni", "2e", 0, 0.5, 0.5], ["Ni", "2h", 0.5, 0.5, 0.3369], ["Ni", "4i", 0, 0.5, 0.1752], ["Pd", "1a", 0, 0, 0]], "relaxed_in": "r²SCAN", "starting_structure": "a calculated one from the Alexandria database"}, "ground_state": {"method": "r²SCAN", "program": "dft", "energy_above_hull_meV_per_atom": 24, "magnetic_order": "ferromagnetic"}, "notes_on_the_results": {"notes": ["The plasma frequency is 5.88 eV in the ab plane and 5.69 along c, with a root mean square of 5.82.", "The resistivity times λ is 8.68 × 10⁻¹⁶ Ω m² in the ab plane and 11.3 along c, with a harmonic mean of 9.42.", "The mean plasma frequency is 5.34 eV for the majority spin and 2.30 eV for the minority spin, which add in squares. In these sums the two spins have 0.14 and 0.54 states per eV and atom, with root-mean-square velocities of 9.38 and 2.04 × 10⁵ m/s. With one relaxation time, the current's spin polarisation is 69%, in favour of the majority spin."]}, "run_times": {"this_property": ["r²SCAN single point with band energies, 14 runs (12 atoms, 726 k-points, spin-polarised): from 18 s (bands at 60 k-points) to 34 s (bands at 160 k-points) on 16 vCPUs (AMD EPYC), summing to 6.4 min.", "BoltzTraP2, band interpolation and Boltzmann transport, 4 runs (12 atoms, 23 bands): from 35 s (60 irreducible k-points) to 63 s (980 irreducible k-points) on 4 vCPUs (AMD EPYC), summing to 3.1 min.", "Together these used 1.9 vCPU-hours."]}}